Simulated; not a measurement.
{"formula": "NbCu", "space_group": "Cmcm", "property": "relaxed structure and formation energy", "method": {"name": "r²SCAN", "program": "dft", "known_error": "On alloys and other crystals with few anions or none in our tests, it missed measured formation enthalpies by 0.05 eV per atom and volumes by 1.5% on average. Its competing phases and elements may have used any of our builds. Put on one zero, their energies agreed within 0.13 meV per atom in nine of ten, but about one magnetic run in fifty ended in another state."}, "notes": ["A learned potential took the relaxation's first steps, and DFT finished it. No distortion of lower symmetry was looked for, except any that an order of spins or orbitals brings, so the crystal may be unstable against one.", "The hull is built from a list of measured and predicted phases of these elements, in the same method. Most of those were relaxed by a learned potential and then loosely by DFT, which in a few left the potential's cell as it was.", "In our tests the cohesive energies of 22 transition metals missed by 0.4 eV per atom on average, and a compound carries its elements' errors in proportion.", "The states at the Fermi level are averaged over about 0.1 eV.", "The formation energy is relative to bcc Nb and fcc Cu.", "Our list of phases has no other structure of this formula, so none was compared."], "values": {"formation_energy_eV_per_atom": 0.062, "energy_above_hull_meV_per_atom": 77, "cohesive_energy_eV_per_atom": 5.1, "band_gap_eV": 0.0, "states_at_fermi_level_per_eV_per_atom": 0.62, "unenhanced_sommerfeld_coefficient_mJ_per_K2_per_mol_of_atoms": 1.46, "density_g_per_cm3": 8.77, "volume_Å3_per_atom": 14.82, "magnetic_order": "none", "dimensions_of_bonding": 3, "is_polar": false, "nearest_neighbours_Å": {"Cu–Cu": 2.52, "Nb–Nb": 2.6}, "neighbours": {"Nb": "6 Nb (2 at 2.60 and 4 at 3.04 Å) and 7 Cu (4 at 2.75, 2 at 2.78 and 1 at 2.85 Å)", "Cu": "4 Cu (2 at 2.52 and 2 at 2.60 Å) and 7 Nb (4 at 2.75, 2 at 2.78 and 1 at 2.85 Å)"}, "lowest_mixture_of_other_formulas": [{"formula": "NbCu2", "space_group": "P6/mmm", "share_of_atoms": 0.75, "formation_energy_eV_per_atom": -0.02, "structure_is_by_analogy": true}, {"formula": "Nb", "share_of_atoms": 0.25}], "energy_above_that_mixture_meV_per_atom": 77}, "structure": {"cell": {"a": 2.604, "b": 10.612, "c": 4.29}, "sites": [["Nb", "4c", 0, 0.1691, 0.25], ["Cu", "4c", 0, 0.4376, 0.25]], "relaxed_in": "r²SCAN", "before_relaxation": {"source": "a calculated one from the Alexandria database", "space_group": "Cmcm", "cell": {"a": 2.645, "b": 10.68, "c": 4.312}, "sites": [["Nb", "4c", 0, 0.1702, 0.25], ["Cu", "4c", 0, 0.4374, 0.25]]}}, "notes_on_the_results": {"notes": ["No lower state came from starting with parallel or opposed spins."]}, "run_times": {"relaxation_and_ground_state": ["The learned potential PET-MAD, first guess at the structure, which DFT may not use (4 atoms): 12 s on 4 vCPUs (Intel Xeon).", "r²SCAN single point, 12 runs: from 4 s (4 atoms, 600 k-points, light settings) to 48 s (8 atoms, 320 k-points, spin-polarised, light settings) on 4 vCPUs, summing to 3.3 min.", "r²SCAN relaxation, 2 runs (4 atoms): 26 s (756 k-points, 7 steps) and 31 s (3,900 k-points, 5 steps) on 4 vCPUs.", "r²SCAN single point with band energies (4 atoms, 756 k-points, bands at 576 k-points): 16 s on 4 vCPUs (Intel Xeon 6975P-C).", "Together these used 19 vCPU-minutes."]}}